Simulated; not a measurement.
{"formula": "Fe5Nb(PO4)6", "space_group": "P1", "property": "orbital make-up of the electronic states", "method": {"name": "r²SCAN+U (U = 2.5 eV on Fe), with Löwdin's projections of the states", "program": "our DFT code", "known_error": "In our tests on eleven compounds of Cr to Ni, VASP's U, which acts on other orbitals than our DFT code's, gave the d states 1 to 9 points more of the valence edge, in one made the lowest empty state another band's, and moved the d states' centre up by up to 0.4 eV and the anion's p down by up to 0.6 in the five where those were compared, while another choice of orbitals often changes a share by 10 to 60% of itself."}, "notes": ["Our DFT code projects the states on free atoms' orbitals, made orthogonal by Löwdin's method, and our own script averages over energy, so counts and shares are approximate.", "A shell's centre is the mean energy of the middle 80% of its filled states, over all its element's atoms, and its marks are the means around their 10% and 90% points. Its count includes its share of the bonds, so a formally empty shell has one too.", "What a shell has below the lowest energy that is counted, as in the 2s bands of N, O and F, is left out, so its count can be short.", "Energies are from the valence-band top, and states are counted down to −12 eV. A shell may have gaps between its marks, so its centre is a mean and needn't be a level. Weight in a distant band can pull a mark far out, and the centre too.", "The U lowers the filled states of the shell that it acts on and raises the empty ones, so these figures depend on its size.", "The shares of the highest filled and the lowest empty state are means over any states that are degenerate with them. Those within 0.3 eV can differ, since a flatter band nearby can outweigh that state.", "The rest of the states lies in shells that aren't named, such as most elements' outer s, or in no orbital, as between the atoms. Most metals' empty p shells aren't projected on, so their neighbours' counts and shares take in part of that weight.", "The remaining notes are on the crystal's structure and ground state.", "In our tests on oxides, the gap in r²SCAN with a U missed measured ones by 0.5 eV on average, and was about as often too wide as too narrow.", "r²SCAN+U can choose the wrong magnetic order, or give one to a crystal that really has none.", "With a U, an order of the d orbitals can distort a crystal far more than it really does."], "caution": "The crystal's structure or ground state is in some doubt; see the notes after the results.", "values": {"filled_shells": {"Fe 3d": {"electrons_per_atom": 5.8, "centre_eV": -5.41, "lower_mark_eV": -8.4, "upper_mark_eV": -1.6}, "Nb 4d": {"electrons_per_atom": 2.5, "centre_eV": -6.17, "lower_mark_eV": -9.7, "upper_mark_eV": -2.8}, "P 3p": {"electrons_per_atom": 1.0, "centre_eV": -6.39, "lower_mark_eV": -8.3, "upper_mark_eV": -3.4}, "O 2p": {"electrons_per_atom": 5.1, "centre_eV": -4.2, "lower_mark_eV": -8.1, "upper_mark_eV": -1.7}}, "shares_within_0.3_eV_of_the_valence_band_top_percent": {"Fe 3d": 92, "O 2p": 6, "the rest": 2}, "shares_within_0.3_eV_of_the_conduction_band_bottom_percent": {"Fe 3d": 85, "O 2p": 8, "Nb 4d": 4, "P 3p": 1, "the rest": 2}, "shares_of_the_highest_filled_state_percent": {"Fe 3d": 91, "O 2p": 6, "the rest": 2}, "shares_of_the_lowest_empty_state_percent": {"Fe 3d": 71, "Nb 4d": 17, "O 2p": 6, "P 3p": 1, "the rest": 4}, "other_spins_edge_below_the_valence_band_top_eV": 0.45, "other_spins_edge_above_the_conduction_band_bottom_eV": 0.19, "top_and_bottom_have_opposite_spins": false}, "structure": {"cell": {"a": 8.463, "b": 8.536, "c": 8.539, "alpha": 60.67, "beta": 60.96, "gamma": 60.94}, "sites": [["Fe", "1a", 0, 0, 0], ["Fe", "1a", 0.1414, 0.1419, 0.1418], ["Fe", "1a", 0.3551, 0.3516, 0.3511], ["Fe", "1a", 0.4979, 0.4959, 0.4967], ["Fe", "1a", 0.6391, 0.6389, 0.6398], ["Nb", "1a", 0.8545, 0.8522, 0.8521], ["P", "1a", 0.0431, 0.4467, 0.7428], ["P", "1a", 0.2519, 0.9527, 0.5348], ["P", "1a", 0.4457, 0.7422, 0.0402], ["P", "1a", 0.5379, 0.249, 0.9537], ["P", "1a", 0.7439, 0.0409, 0.4454], ["P", "1a", 0.9533, 0.5343, 0.2507], ["O", "1a", 0.0561, 0.257, 0.9063], ["O", "1a", 0.0896, 0.9288, 0.7359], ["O", "1a", 0.1114, 0.5039, 0.3084], ["O", "1a", 0.1753, 0.9961, 0.3858], ["O", "1a", 0.2381, 0.4442, 0.5875], ["O", "1a", 0.2531, 0.9036, 0.0558], ["O", "1a", 0.3082, 0.1112, 0.5038], ["O", "1a", 0.3888, 0.1712, 0.9977], ["O", "1a", 0.4081, 0.7573, 0.552], ["O", "1a", 0.4454, 0.5849, 0.2326], ["O", "1a", 0.4911, 0.6783, 0.883], ["O", "1a", 0.5071, 0.3048, 0.1116], ["O", "1a", 0.5511, 0.4072, 0.7597], ["O", "1a", 0.5874, 0.234, 0.4423], ["O", "1a", 0.6104, 0.8151, 0.9859], ["O", "1a", 0.6799, 0.8828, 0.4907], ["O", "1a", 0.7409, 0.0875, 0.9304], ["O", "1a", 0.7567, 0.5489, 0.4069], ["O", "1a", 0.8148, 0.987, 0.6108], ["O", "1a", 0.8861, 0.4923, 0.6759], ["O", "1a", 0.9058, 0.0583, 0.2546], ["O", "1a", 0.9307, 0.7348, 0.0878], ["O", "1a", 0.9882, 0.6116, 0.8134], ["O", "1a", 0.998, 0.3855, 0.1747]], "relaxed_in": "r²SCAN+U (U = 2.5 eV on Fe)", "starting_structure": "a calculated one from the Materials Project"}, "ground_state": {"method": "r²SCAN+U", "program": "our DFT code", "energy_above_hull_meV_per_atom": 26, "magnetic_order": "ferrimagnetic", "kind_of_order_is_decided_in_this_method": false}, "notes_on_the_results": {"notes": ["The remaining notes are on the crystal's structure and ground state.", "The crystal's structure is within 0.1 Å of space group R3.", "The crystal's relaxation began in space group R3 with 36 atoms in the primitive cell, and didn't keep that symmetry.", "The magnetic order is undecided, since the lowest states are too close to rank with confidence.", "The gap depends on the order: in r²SCAN+U and on the same k-points, another state, with opposed spins and no net moment, has a gap that is 0.05 eV wider.", "The electrons with a U may settle in several states, and this is the lowest that a search found in this cell."]}, "run_times": {"this_property": ["Our DFT code, r²SCAN+U single point with density of states (36 atoms, 4×4×4 k-mesh, 8×8×8 k-mesh for the density of states, spin-polarised): 13 min on 16 vCPUs (AMD EPYC)."]}}